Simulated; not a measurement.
{"formula": "Ti4SnGeC2", "space_group": "P-6m2", "property": "band gap", "method": {"name": "HSE06, without phonons or spin–orbit coupling", "program": "dft", "known_error": "In our tests HSE06 closed several narrow gaps, of up to 0.3 eV, and an optical one of 0.75 eV. A zero can also be false where the real crystal has a lower symmetry."}, "notes": ["The remaining notes are on the crystal's structure and ground state.", "r²SCAN puts grey tin, the reference for Sn, about 0.1 eV per atom too far below white tin, the metal (against the real difference in Mehl et al., arXiv:2010.07168). So a metal's formation energy can be about 0.1 eV too high for each Sn atom, as our fit to measured intermetallics also finds, with a wide scatter. That changes its energy above the hull only where elemental Sn is a competing phase."], "values": {"band_gap_eV": 0.0, "band_gap_with_spin_orbit_eV": null}, "structure": {"cell": {"a": 3.126, "c": 13.319}, "sites": [["Ti", "2g", 0, 0, 0.3452], ["Ti", "2h", "1/3", "2/3", 0.1751], ["Sn", "1a", 0, 0, 0], ["Ge", "1d", "1/3", "2/3", 0.5], ["C", "2i", "2/3", "1/3", 0.2594]], "relaxed_in": "r²SCAN", "starting_structure": "a calculated one from the Open Quantum Materials Database"}, "ground_state": {"method": "r²SCAN", "program": "dft", "energy_above_hull_meV_per_atom": 11, "band_gap_eV": 0.0, "band_gap_with_spin_orbit_eV": 0.0, "magnetic_order": "none"}, "notes_on_the_results": {"notes": ["HSE06 with spin–orbit coupling wasn't run, since so plain a metal would have no gap with it either."]}, "run_times": {"this_property": ["HSE06 single point with band energies (8 atoms, 162 k-points, bands at 5 k-points): 34 s on 16 vCPUs (AMD EPYC)."]}}